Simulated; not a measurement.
{"formula": "AgBiF4", "space_group": "P4/mmm", "property": "point defect", "of": {"defect": "Bi vacancy"}, "method": {"name": "r²SCAN supercell at one k-point, searched from several starting structures in PBEsol, corrected for its size, and set against HSE06's band edges", "program": "VASP 6.6.1, with our DFT code for the band edges and the permittivity, and pydefect 0.10.1 for the correction"}, "notes": ["Charges from +1 to −3 were calculated, in a supercell of 48 atoms whose images lie 9.8 Å apart. There, at one mean-value k-point, away from Γ, VASP relaxed 18 defect structures with PBEsol, and then, with r²SCAN, the best at each charge that the defect held. A relaxation stops, often at its first step in the second functional, once it is predicted to gain under 4 meV more in the first or 8 meV in the second, and that gain is counted. One that runs out of steps may have up to 50 meV left. The size correction (after Kumagai and Oba) uses a static permittivity of 9 to 75 by axis.", "The band edges are HSE06's, by our DFT code, 3.8 eV apart. Aligned by the mean electrostatic potential, HSE06's valence-band top lies 1.08 eV below r²SCAN's, and its conduction-band bottom 0.45 eV above r²SCAN's, whose gap is 2.28 eV with the supercell's settings. These values leave out spin–orbit coupling, which narrows the ground state's gap by 0.49 eV. Unless it is said below, a deep level stays put while those edges move, so its depth changes by that edge's shift.", "The remaining notes are on the crystal's structure and ground state.", "r²SCAN puts Cu's and Ag's filled d levels too high, so such a compound's gap is typically 1 to 2 eV too narrow, and can close.", "With spin–orbit coupling a gap in r²SCAN is usually too narrow, so it needn't be nearer the real one than the gap without."], "caution": "Some of these results are doubtful; see the notes after them.", "values": {"stable_charges": null, "transition_levels": null, "formation_energy_with_fermi_level_at_valence_band_top_eV": null, "formation_energy_with_fermi_level_in_mid_gap_eV": null}, "structure": {"cell": {"a": 3.957, "c": 5.816}, "sites": [["Ag", "1a", 0, 0, 0], ["Bi", "1d", 0.5, 0.5, 0.5], ["F", "4i", 0, 0.5, 0.2734]], "relaxed_in": "r²SCAN", "starting_structure": "a calculated one, made by putting other elements into a structure from the Materials Project or the Crystallography Open Database and relaxing it with the learned potential PET-OMat"}, "ground_state": {"method": "r²SCAN", "program": "our DFT code", "energy_above_hull_meV_per_atom": 19, "magnetic_order": "none"}, "notes_on_the_results": {"notes": ["The defect's levels aren't settled, since at a charge of +1 and 0 the whole cell rearranged. Started from the same rearrangement, the perfect supercell gains nothing that matters in PBEsol, so the rearrangement is the defect's own, and reaches too far for this cell.", "The study goes on without counting those runs of the defect, so none of the numbers below is settled. That leaves no calculated state at a charge of +1 and 0, though one there may be stable. It may lie far lower, so any formation energy below may be far too high, and any charge beyond those that were calculated is a guess. As the Fermi level rises through the gap, the defect's charge goes from 0 to −1, then −2, then −3. (0/−1) isn't settled: at a charge of 0, a state that holds its hole may be missing. (−1/−2) isn't settled: at a charge of −1, a further hole may well be held like the one before it, but this method can't show by how much. (−2/−3) lies 2.18 eV above the valence-band top and 1.63 eV below the conduction-band bottom: its hole traps itself on a single Ag (one with 8 F neighbours). That comes from the closed shell's own orbital, counted from the band edge, which avoids the self-interaction that spreads such a carrier. This level moves with that edge, so HSE06's shift is no part of its depth. It isn't known whether the defect can turn positive.", "At a charge of −3, its 8 nearest F (at first 2.38 Å away) move about 0.25 Å outwards. At a charge of −2 the defect has the trapped hole. 78% of its orbital is on one Ag. The Ag's 8 bonds to F, of 2.42 to 2.59 Å, change by between −0.37 and +0.10 Å.", "Formation energy, not settled: −0.83 eV with the Fermi level in mid-gap (2.78 eV or less at the valence-band top and −6.27 eV at the conduction-band bottom), under the conditions of growth that favour the defect most, with a chemical potential, counted from the element at 0 K, of −5.31 eV for Bi, in equilibrium with solid AgF from our own calculations, solid AgBi₄F₁₃ (structure by analogy) and solid Ag₃F₄ (structure by analogy). Under the conditions that favour it least, it costs 0.84 eV more. Where the energy is below zero, the defect would form until it had moved the Fermi level. These energies put the crystal 19 meV per atom above its competing phases of other formulas, which is within the functional's error, so it is taken as level with them, which narrows the chemical potentials' range or fixes them.", "At a charge of −2 the defect can capture an electron from the conduction-band bottom, which frees 1.63 eV. Its luminescence isn't settled, since its levels aren't, so these numbers are only for information. The atoms then move, by 5.1 amu^½ Å in mass-weighted distance, and give 1.08 eV to phonons, so the emission peaks at 0.56 eV. Of that relaxation, 0.11 eV is the correction for the cell's size, mostly for the ions' polarisation beyond it. The motion and its forces are only those within the cell. By the forces that set off that motion, the phonons' mean energy is 41 meV, and so the Huang–Rhys factor is 26. That makes the band 0.50 eV wide at half its height in the cold, and 0.61 eV at 300 K. The two states' parabolas cross 0.07 eV up, which is the classical barrier to capture without light. Any error in HSE06's gap passes into these energies.", "At a charge of +1, 0 and −1 at least one starting structure didn't settle, or rearranged the whole cell, and is left out. At a charge of −1 or above, the vacancy's holes can bond the anions around it in many ways. So further starting structures brought those anions together, or moved one towards the empty site. The most promising new structures, if any, were also relaxed in r²SCAN, and count where it finds them clearly lower. A still lower one isn't ruled out.", "These further numbers aren't settled. States at a charge of +1 and 0 aren't counted, since the whole cell rearranged. A state at a charge of −1 isn't counted, since this method can't put a further, loosely held hole on the same footing as the trapped first one. If they are counted, then by r²SCAN's own states, at +1, 0, −1, −2 and −3, without the trapped one, (0/−1) lies 2.27 eV inside the valence band, (−1/−2) lies 1.23 eV above the valence-band top, the uncounted state at a charge of +1 misses being stable by 3.28 eV and the uncounted state at a charge of 0 misses being stable by 2.27 eV. A level so far inside a band says little of the defect, since one of its two states is then far from the lowest at its charge. A carrier in a wide orbital is counted from its band edge there, and moves with it from r²SCAN to HSE06. The energy of so spread a hole depends on the cell. At its one k-point, the perfect crystal's highest filled level lies 0.05 eV below the valence-band top."], "on_the_method": {"known_error": "This sort of defect wasn't checked systematically, but donors' levels deeper than 0.1 eV were 0.4 eV from measured ones on average, and anion vacancies' 0.6 eV; formation energies were 0.5 eV off for Schottky and Frenkel pairs, nearly all in halides, and a like calculation of neutral oxygen vacancies was 0.8 eV off."}}, "run_times": {"this_property": ["Our DFT code, r²SCAN single point, 2 runs (6 atoms): 4 s (96 k-points) and 6 s (392 k-points) on 4 vCPUs (AMD EPYC).", "Our DFT code, HSE06 single point with band energies (6 atoms, 108 k-points, bands at 2 k-points): 16 s on 16 vCPUs (Intel Xeon).", "Our DFT code, r²SCAN single point with band energies (6 atoms, 216 k-points, bands at 4 k-points): 4 s on 4 vCPUs (AMD EPYC).", "Our DFT code, r²SCAN DFPT Γ-point phonons, permittivity and Born charges with their ground state (6 atoms, 150 k-points, further k-points of its own for the field's response): 51 s on 4 vCPUs (Intel Xeon).", "pydefect, finite-size charge corrections, 26 runs: 1 to 5 s each on 4 vCPUs (AMD EPYC), summing to 62 s.", "Its runs, timed or not, include those on the perfect crystal, and any on an element, but not those behind its hull of competing phases."]}}